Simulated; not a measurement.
{"formula": "KAg2YBr6", "space_group": "R3", "property": "spin–orbit splittings at the band edges", "method": {"name": "r²SCAN with spin–orbit coupling", "program": "dft", "known_error": "In our tests on 11 semiconductors with no atom heavier than tellurium, r²SCAN's split-off energies were typically 5% under the measured ones (in Carrier and Wei, arXiv:cond-mat/0403409), while its gaps are usually too narrow, and its spin splittings have had only one test against measurement (Sakano et al., arXiv:1205.3005)."}, "notes": ["The bands, and so the gap, were made self-consistent with spin–orbit coupling, with no atom moved.", "Coordinates of k are in the reciprocal axes of the conventional cell.", "The remaining notes are on the crystal's structure and ground state.", "r²SCAN+rVV10 puts Cu's and Ag's filled d levels too high, so such a compound's gap is typically 1 to 2 eV too narrow, and can close."], "values": {"r²SCAN_gap_without_the_coupling_eV": 2.66, "r²SCAN_gap_with_the_coupling_eV": 2.64, "valence_top_at": "near k = (0, 0, 0.25)", "conduction_bottom_at": "Γ", "valence_spin_splitting_meV": 8, "conduction_spin_splitting_meV": 0, "conduction_spin_splitting_coefficient_α_eV_Å": "under 0.05"}, "structure": {"cell": {"a": 7.262, "c": 20.064}, "sites": [["K", "3a", 0, 0, 0], ["Ag", "3a", 0, 0, 0.1858], ["Ag", "3a", 0, 0, 0.7022], ["Y", "3a", 0, 0, 0.5162], ["Br", "9b", 0.0033, 0.3307, 0.4424], ["Br", "9b", 0.0668, 0.7249, 0.2705]], "relaxed_in": "r²SCAN+rVV10", "starting_structure": "a calculated one from the Alexandria database"}, "ground_state": {"method": "r²SCAN+rVV10", "program": "dft", "energy_above_hull_meV_per_atom": 41, "magnetic_order": "none"}, "notes_on_the_results": {"notes": ["Without the coupling, neither edge is a threefold level that lies clear of the other bands, so no split-off energy is given.", "Spins at the valence edge: the band's two branches lie 8.0 meV apart. The edge lies 0.078 Å⁻¹ from Γ, where time reversal makes them meet, and 33 meV higher than the band there. That is more than the splitting, so the edge has been moved by something else, and no linear coefficient describes it.", "Spins at the conduction edge: the band's two branches lie within 1 meV of each other. Near Γ they have no splitting that is linear in k, or one with a coefficient under 0.05 eV Å. The fit gives about 0.022, which is too small to be resolved here."]}, "run_times": {"this_property": ["r²SCAN single point, 2 runs (10 atoms): 11 s (50 k-points) and 20 s (5×5×5 k-mesh) on 4 vCPUs (Intel Xeon).", "r²SCAN single point with band energies, 4 runs (10 atoms, 50 k-points): from 13 s (bands at 19 k-points) to 33 s (bands at 31 k-points) on 4 vCPUs (Intel Xeon), summing to 82 s.", "r²SCAN+SOC single point with band energies (10 atoms, 50 k-points, with a search for the band edges over many further k-points): 41 s on 16 vCPUs (Intel Xeon).", "Together these used 18 vCPU-minutes."]}}